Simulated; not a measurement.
{"formula": "CuPS3", "space_group": "P4_2/mnm", "property": "lattice thermal conductivity", "of": {"temperature_K": 300}, "method": {"name": "the phonons' Boltzmann equation with three-phonon, four-phonon and isotope scattering, and wave-like tunnelling between branches, on forces from r²SCAN", "program": "The DFT code, phono3py 4.13 and FourPhonon 1.3, with our own scripts for the force constants", "known_error": "In our test of r²SCAN near 300 K on 44 crystals that are bonded in three dimensions, it lay typically 13% above single crystals' measured values and 50% above polycrystals', and one in ten was off by a factor of 2."}, "notes": ["The crystal is taken as perfectly ordered, and any mixing of its elements on one kind of site, as in a solid solution, would usually lower the conductivity, and greatly if their masses differ widely.", "The conductivity is a mean over directions, for the perfect lattice as it is at 0 K, whether or not that survives to this temperature.", "The force constants were fitted to the forces in 64 randomly displaced supercells, with Born charges found by perturbation theory with r²SCAN.", "The strongest bonds set the cubic forces' share, which says little of a loosely held atom.", "The carriers' medians are weighted by the heat that each mode carries, and that of the free path needn't be the product of the other two. These medians follow whichever modes still carry the heat, so more scattering can raise them.", "Branches are counted from the lowest at each wavevector.", "The phonons' mesh has 363 wavevectors, and a listed mode's share of the heat is that of all its equivalent wavevectors together. The modes nearest Γ also stand for the longer waves that the mesh misses, so their shares, and those of the lowest frequencies, depend on the mesh.", "Tunnelling between branches is in the conductivity, and is left out of the shares of the heat and of the medians.", "The grains' walls are taken to scatter every phonon. The values by axis within one grain have the bulk crystal's tunnelling.", "An element's sites are numbered in the order in which the structure lists them.", "Wavevectors q are in the reciprocal axes of the conventional cell.", "The remaining notes are on the crystal's structure and ground state.", "r²SCAN puts Cu's and Ag's filled d levels too high, so such a compound's gap is typically 0.6 to 1.1 eV too narrow, and can close."], "structure": {"cell": {"a": 5.318, "c": 14.903}, "sites": [["Cu", "4d", 0, 0.5, 0.25], ["P", "4e", 0, 0, 0.0957], ["S", "4f", 0.2089, 0.2089, 0], ["S", "8j", 0.2671, 0.2671, 0.3366]], "relaxed_in": "r²SCAN", "starting_structure": "a calculated one from the Materials Project"}, "values": {"conductivity_W_per_m_K": 3.4, "conductivity_by_axis_W_per_m_K": {"a": 3.2, "b": 3.2, "c": 3.9}, "isotopically_pure_conductivity_W_per_m_K": 3.4, "conductivity_in_100_nm_grains_W_per_m_K": 1.7, "conductivity_by_axis_within_one_100_nm_grain_W_per_m_K": {"a": 1.7, "b": 1.7, "c": 1.9}, "frequency_below_which_heat_is_carried_in_100_nm_grains_cm-1": {"50%": 45, "90%": 87}, "percent_of_heat_by_the_lowest_three_branches_in_100_nm_grains": 59, "lattice_thermal_diffusivity_mm2_per_s": 2.0, "isochoric_heat_capacity_MJ_per_m3_K": 1.69, "heat_carriers": {"median_free_path_nm": 93, "median_speed_km_per_s": 2.3, "median_lifetime_ps": 41, "percent_of_heat_capacity_that_carries_half_the_heat": 0.4}, "frequency_below_which_heat_is_carried_cm-1": {"50%": 38, "90%": 61}, "percent_of_heat_by_frequency_cm-1": {"0 to 20": 16, "20 to 30": 24, "30 to 40": 13, "40 to 50": 25, "50 to 60": 13, "60 to 70": 3, "70 to 80": 2, "80 to 90": 1, "over 90": 5}, "percent_of_heat_by_branch": {"1": 22, "2": 22, "3": 20, "4": 6, "5": 23, "6": 1, "7 to 60": 7}, "modes_that_carry_the_most_heat": [{"branch": 5, "at": "q = (1/11, 0, 1/3)", "equivalent_wavevectors": 8, "frequency_cm-1": 46, "speed_km_per_s": 4.0, "lifetime_ps": 42, "percent_of_heat": 8.0}, {"branch": 3, "at": "q = (1/11, 0, 0)", "equivalent_wavevectors": 4, "frequency_cm-1": 20, "speed_km_per_s": 3.4, "lifetime_ps": 130, "percent_of_heat": 7.8}, {"branch": 5, "at": "q = (0, 0, 1/3)", "equivalent_wavevectors": 2, "frequency_cm-1": 41, "speed_km_per_s": 5.3, "lifetime_ps": 62, "percent_of_heat": 6.7}, {"branch": 1, "at": "q = (1/11, 0, 0)", "equivalent_wavevectors": 4, "frequency_cm-1": 14, "speed_km_per_s": 2.3, "lifetime_ps": 180, "percent_of_heat": 5.1}, {"branch": 2, "at": "q = (1/11, 0, 0)", "equivalent_wavevectors": 4, "frequency_cm-1": 14, "speed_km_per_s": 2.5, "lifetime_ps": 130, "percent_of_heat": 4.1}, {"branch": 5, "at": "q = (1/11, 1/11, 1/3)", "equivalent_wavevectors": 8, "frequency_cm-1": 50, "speed_km_per_s": 3.7, "lifetime_ps": 25, "percent_of_heat": 3.3}, {"branch": 1, "at": "q = (1/11, 0, 1/3)", "equivalent_wavevectors": 8, "frequency_cm-1": 20, "speed_km_per_s": 2.1, "lifetime_ps": 62, "percent_of_heat": 3.2}, {"branch": 3, "at": "q = (1/11, 1/11, 0)", "equivalent_wavevectors": 4, "frequency_cm-1": 31, "speed_km_per_s": 3.5, "lifetime_ps": 51, "percent_of_heat": 3.0}], "heat_capacity_weighted_anharmonic_linewidth_percent_of_frequency": 3.2, "cubic_forces_at_classical_thermal_displacements_percent_of_harmonic": 19, "four_phonon_percent_of_heat_carrying_phonons_scattering": 15, "tunnelling_percent_of_conductivity": 4}, "ground_state": {"method": "r²SCAN", "program": "dft", "energy_above_hull_meV_per_atom": 0, "magnetic_order": "none"}, "notes_on_the_results": {"notes": ["The conductivity would be 18% higher without four-phonon scattering, and unchanged in the relaxation-time approximation.", "Our own correction for the longest sound waves, which phono3py's mesh samples poorly, gives 19% of the conductivity.", "Tunnelling isn't calculated again for the mean values without four-phonon scattering, with one isotope of each element and in grains, but is held at 0.12 W/(m K).", "By the fitted force constants, the lowest optical mode at Γ is 43 cm⁻¹, moving the atoms mostly perpendicular to c, with 55% of its kinetic energy on Cu and 39% on S (34% on S2); and the lowest mode of the waves that double the cell, at Z, is 22 cm⁻¹, moving the atoms mostly perpendicular to c, with 51% of its kinetic energy on S (34% on S2 and 16% on S1), 37% on Cu and 13% on P. Under 40 cm⁻¹ the fit can be off by tens of cm⁻¹, and can hide a weak instability.", "A separate calculation of its harmonic spectrum, by frozen waves, found no imaginary mode at its own wavevectors."]}, "run_times": {"this_property": ["Drawing of randomly displaced supercells: 1 s on 4 vCPUs (AMD EPYC).", "r²SCAN single point, 68 runs: from 10 s (80 atoms, 3 k-points) to 47 s (100 atoms, 10 k-points) on 16 vCPUs (AMD EPYC), summing to 22 min.", "r²SCAN DFPT permittivity and Born charges with their ground state (20 atoms, 36 k-points, further k-points of its own for the field's response): 27 s on 16 vCPUs (AMD EPYC).", "phono3py and FourPhonon, phonon Boltzmann transport with three-phonon scattering and randomly sampled four-phonon processes, after a fit of force constants to given forces (20 atoms, 363 three-phonon q-points): 4.2 min on 16 vCPUs (AMD EPYC).", "Together these used 7.2 vCPU-hours."]}}